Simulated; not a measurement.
{"formula": "TcCl3", "space_group": "R-3m", "property": "one free layer's structure and bands, and the energy to peel it off the crystal", "method": {"name": "r²SCAN+rVV10, with HSE06 for the gap that is marked so", "program": "dft", "known_error": "Layers with moments or a Hubbard U are all but untested against measurement, and in our tests of r²SCAN+rVV10 on others its exfoliation energies lay within the wide scatter of measurements for three crystals and 35% under the one measurement for a fourth, the gaps of 11 monolayers were on average a fifth narrower than tunnelling spectra give on a substrate (which itself narrows them), and the ionisation energies of three dichalcogenides were within 0.15 eV of the usual values on a substrate, so that with the narrow gaps their affinities came out 0.4 to 0.6 eV too large, while wide-gap BN's ionisation energy was 1.5 eV too small. Those tests were all without HSE06."}, "notes": ["Here k is in the reciprocal vectors of the layer's cell.", "The layer's values leave out spin–orbit coupling.", "The free layer keeps the order of spins that it has within the crystal, and no other was tried.", "The crystal's spins or orbitals distort it. The bulk structure given here averages that out, but the layer keeps it, and its strain and contacts are counted from the distorted crystal.", "The shortest contact between the crystal's layers is Cl–Cl.", "The layer was relaxed with about 14 Å of vacuum between its images, keeping its symmetry, and wasn't tested for distortions or unstable vibrations. Its cell is converged to about 0.3% by its stress, with any steps made between relaxations in fixed cells.", "The space group and the ground state are the bulk crystal's, as are the sizes of the errors in the later notes, though their warnings about the method hold for the layer too.", "The remaining notes are on the crystal's structure and ground state.", "Without a U, the gap in r²SCAN+rVV10 of a compound with moments on an open d shell can be several times too narrow.", "r²SCAN+rVV10 can choose the wrong magnetic order, or give one to a crystal that really has none."], "caution": "Some of these results are doubtful; see the notes after them.", "structure": {"free_layer": {"layer_group_in_its_standard_setting": "c2/m11", "cell": {"a": 10.085, "b": 10.139, "gamma": 119.83}, "columns": ["element", "x", "y", "height_Å", "moment_within_its_sphere_μB"], "atoms": [["Tc", 0.9146, 0.8291, -1.242, 0.78], ["Tc", 0.675, 0.587, -1.232, -0.39], ["Tc", 0.912, 0.587, -1.232, -0.39], ["Tc", 0.088, 0.4129, 1.232, 0.39], ["Tc", 0.325, 0.4129, 1.232, 0.39], ["Tc", 0.0854, 0.1709, 1.242, -0.78], ["Cl", 0.9388, 0.8775, -3.438, 0.09], ["Cl", 0.6236, 0.561, -3.422, -0.04], ["Cl", 0.9374, 0.561, -3.422, -0.04], ["Cl", 0.1477, 0.8232, -1.196, 0.0], ["Cl", 0.6755, 0.8232, -1.196, 0.0], ["Cl", 0.6762, 0.3523, -1.184, -0.01], ["Cl", 0.0612, 0.1224, -1.109, -0.03], ["Cl", 0.0608, 0.4376, -1.106, 0.02], ["Cl", 0.3768, 0.4376, -1.106, 0.02], ["Cl", 0.6232, 0.5624, 1.106, -0.02], ["Cl", 0.9392, 0.5624, 1.106, -0.02], ["Cl", 0.9388, 0.8776, 1.109, 0.03], ["Cl", 0.3238, 0.6477, 1.184, 0.01], ["Cl", 0.3245, 0.1768, 1.196, 0.0], ["Cl", 0.8523, 0.1768, 1.196, 0.0], ["Cl", 0.0626, 0.439, 3.422, 0.04], ["Cl", 0.3764, 0.439, 3.422, 0.04], ["Cl", 0.0612, 0.1225, 3.438, -0.09]], "relaxed_in": "r²SCAN+rVV10"}, "bulk_crystal": {"cell": {"a": 10.191, "c": 19.999}, "sites": [["Tc", "18h", 0.0797, 0.9203, 0.2731], ["Cl", "18h", 0.1051, 0.8949, 0.1632], ["Cl", "18h", 0.1056, 0.8944, 0.3898], ["Cl", "18h", 0.1556, 0.8444, 0.7239]], "relaxed_in": "r²SCAN+rVV10", "starting_structure": "a measured one from the Crystallography Open Database"}}, "values": {"exfoliation_energy_meV_per_Å2": 12.5, "exfoliation_energy_meV_per_atom": 47, "layer_band_gap_eV": 1.12, "layer_gap_is_direct": null, "layer_least_direct_gap_eV": 1.14, "layer_least_direct_gap_at": "k = (0, 0.5)", "layer_band_gap_hse06_eV": 2.0, "layer_ionisation_energy_eV": 7.04, "layer_electron_affinity_eV": 5.92, "layer_magnetic_order": "antiferromagnetic", "layer_thickness_between_outermost_nuclei_Å": 6.88, "layer_strain_when_freed_percent": {"least": -0.7, "greatest": -0.6}, "layer_spacing_in_the_crystal_Å": 6.67, "shortest_contact_between_layers_Å": 3.44}, "ground_state": {"method": "r²SCAN+rVV10", "program": "dft", "energy_above_hull_meV_per_atom": 0, "magnetic_order": "antiferromagnetic"}, "notes_on_the_results": {"notes": ["Those differ slightly, which adds to the error of any difference between the runs, and can by itself fail a check.", "The layer's gap comes out indirect, with its valence top at k = (0, 0.5) and its conduction bottom at Γ, but by under 0.1 eV, too little for the method to settle.", "In HSE06, by the DFT code, at the same positions and without spin–orbit coupling, the layer's gap is 2.00 eV. HSE06 was started in more than one way, since it can stay in whichever state of an open shell it begins with. The run that is given began from a filling of the orbitals that a search in PBEsol+U had found, with a U on the d or f orbitals in its semilocal first stage alone. It ends 0.9 meV per atom below the state that HSE06 reaches from r²SCAN+rVV10's moments alone, on the same structure, though in another build of the DFT code. Its moments differ in size from r²SCAN+rVV10's: 0.87 μB on one Tc, against 0.39. Its orbitals have less symmetry than the structure, which wasn't relaxed in that state. A distortion would probably widen the gap, and an edge may lie at only some of the k-points that the structure makes equivalent. Another state of the electrons lies only 0.9 meV per atom above this one in HSE06, and has a gap of about 1.8 eV, so the result hangs on a very small difference in energy. The crystal's gap in HSE06 is 1.85 eV. In the crystal, another state of the electrons lies only 0.8 meV per atom above this one in HSE06, and has a gap of about 1.7 eV, so the result hangs on a very small difference in energy.", "The remaining notes are on the crystal's structure and ground state.", "In its magnetic order, a distortion strains the crystal by up to 0.4% and shifts atoms by up to 0.04 Å, which is averaged out in the structure that is given."]}, "run_times": {"this_property": ["r²SCAN+rVV10 single point, 5 runs (24 atoms, spin-polarised): from 25 s (9 k-points, cell with vacuum) to 52 s (54 k-points) on 16 vCPUs (AMD EPYC), summing to 2.9 min.", "r²SCAN+rVV10 relaxation in a fixed cell, 4 runs (24 atoms, 9 k-points, spin-polarised, cell with vacuum): from 46 s to 64 s (both of those: 8 steps) on 16 vCPUs (AMD EPYC), summing to 3.4 min.", "r²SCAN+rVV10 single point with band energies, 2 runs (24 atoms, 9 k-points, spin-polarised, cell with vacuum): 84 s (bands at 31 k-points) and 86 s (bands at 20 k-points) on 16 vCPUs (AMD EPYC).", "HSE06 single point with band energies (24 atoms, 3 k-points, bands at 3 k-points, spin-polarised, cell with vacuum): 69 s on 32 vCPUs (AMD EPYC).", "HSE06 single point with band energies (24 atoms, 12 k-points, bands at 4 k-points, spin-polarised): 2.2 min on 16 vCPUs (AMD EPYC).", "PBEsol+U single point, 2 runs (24 atoms, spin-polarised): 30 s (6 k-points) and 34 s (3 k-points, cell with vacuum) on 4 vCPUs (Intel Xeon).", "PBEsol+U single point, 2 runs (24 atoms, spin-polarised): 9 s (6 k-points) and 17 s (3 k-points, cell with vacuum) on 16 vCPUs (Intel Xeon).", "PBEsol+U search for the lowest filling of the orbitals, 2 runs (24 atoms, spin-polarised, light settings): 4.4 min (6 k-points) and 7.8 min (3 k-points, cell with vacuum) on 4 vCPUs (Intel Xeon).", "HSE06 single point with band energies, 3 runs (24 atoms, spin-polarised): from 8.0 min (12 k-points, bands at 4 k-points) to 14 min (12 k-points, bands at 3 k-points) on 32 vCPUs (Intel Xeon), summing to 31 min.", "Together these used 21 vCPU-hours."]}}